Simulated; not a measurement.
{"property": "core-level binding energies and their shifts (XPS)", "surface": "bare W(110)", "species": "HexSH (hexanethiol), after a reaction on the surface. It is split into C6H13S (bonded to the surface's W) and H (bonded to the surface's W). Within the adsorbate 1 S–H bond opened.", "structure_from": "r²SCAN+rVV10 in our DFT code relaxed it, after a search with a learned potential. That search was for the whole adsorbate and met this product on the way, so other products may lie lower, and the barrier to it wasn't calculated. In that functional it lies at -4.10 eV from the clean slab and the free adsorbate.", "series": ["Core levels of the products of the adsorption of H2S and the thiols, RSH, on bare W(110), changing the group R", "Core levels of the products of the adsorption of HexSH on the close-packed faces of bare metals, changing the metal", "Core levels of the products of the adsorption of HexSH on the metals, nitrides and oxides that meet in selective deposition, changing the surface"], "slab": "The slab was cut from the bulk crystal, with 4 atomic layers. The lowest 2 are held at the bulk's places. Here its cell has 64 W, 6 C, S and 14 H in all, on 1.13 nm², which makes 0.88 of the added species per nm².", "definition": "A binding energy is the energy that takes one electron out of that atom's core shell, with the other electrons relaxed and the nuclei held, as in the main line of an X-ray photoelectron spectrum (XPS). It counts from the Fermi level. For a shift from a gas, the clean face's work function is added. A shift is this line less the other, so that a positive one is a higher binding energy. Its initial-state part is the change in the depth of the shell's Kohn–Sham level without a hole, and its final-state part is the rest, which is negative where the hole is better screened. Satellites, multiplets and vibrations are left out.", "method": "Plane-wave PAW DFT in VASP 6.6.1, in r²SCAN, RPBE and PBEsol, all on that one structure, with a cutoff of 450 eV, real-space projectors, Gaussian smearing of 0.15 eV, a Γ-centred 3×3 mesh, and the Coulomb kernel cut off across the vacuum. The PAW files are W_sv_GW, C, S_GW and H. Each energy is the difference of two self-consistent total energies, with and without the hole (ΔSCF). The hole is spherical and has no spin, and the rest of the core is frozen. The runs have no spin. The electron goes to the Fermi level. Our own classical correction, for a charge and its mirror image with the calculated dipole, takes out the repulsion of the hole's periodic images. Charges are Bader's, from critic2, and count the hole's own. They're only a rough guide to a shift, since a hole makes its atom's basin swell, and the border between two atoms of one element moves easily. So a species' gain of Bader electrons overstates what the hole draws from the slab, most of all where its atom is bonded to the surface. A bond here is a distance within about 0.4 Å of the sum of two covalent radii.", "scale": "The calculation gives only differences, so each functional is made to match one measured line of each element, which no shift depends on: S 2p3/2 at 170.2 eV in H2S gas (as given by Jolly, 1980); C 1s at 290.84 eV in CH4 gas (as given by Wang and Chong, 2025); W 4f7/2 at 31.4 eV from the Fermi level in tungsten (as given by the X-Ray Data Booklet).", "known_errors": "Our lab check was on faces of metals, clean and with atoms or small molecules. r²SCAN missed 19 measured shifts of the substrate's own top atoms by 0.07 eV on average, or 20% of their mean size (RPBE by 0.06 eV and PBEsol by 0.06 eV), and by 0.1 at most, and had the right sign in 15 of the 15 of 0.2 eV or more. It missed 34 binding energies by 0.20 eV on average, or 0.05% (RPBE by 0.26 eV and PBEsol by 0.27 eV), and by 0.7 at most. In a change of those from one species or surface to another it missed by 0.29 eV, or 23% of the changes' mean size. That met our own marks. It had no case like this one, with such a species on this sort of substrate, so these values' errors may be larger. On the molecules by which we chose the PAW files, r²SCAN's shifts differed on average from those of all-electron PySCF, whose whole core relaxes, by 0.29 eV for S (6%; 6 molecules; 0.05 eV in the final-state part alone), 0.05 eV for C (1%; 10 molecules; 0.03 eV in the final-state part alone) and 0.07 eV for W (1%; 4 molecules; 0.03 eV in the final-state part alone). In tests on Al, Cu or Ru, a line moved by 0.02 eV on average and 0.07 at most with the holes twice as far apart, at the same coverage (6 holes, in PBEsol); by 0.01 eV on average and 0.02 at most with a finer k-mesh (6 holes, in PBEsol); by 0.04 eV on average and 0.14 at most with a cutoff of 600 eV and exact projectors (6 holes, in r²SCAN). At the top of a tall species the holes' distance moved one by 0.11 eV. No thicker slab of a metal was tested. No shift of a surface species from a free molecule was checked against measurements, and such a one also has the error of the face's vacuum level. The lines are for this coverage, and include the field of the species in the other cells. In three PBEsol tests outside metals, a quarter of the coverage moved a line by 0.14 to 0.37 eV, or 14 to 27% of the species' change to the vacuum level. A line also depends on its structure: bonds 0.02 Å shorter moved one molecule's Hf 4f by 0.22 eV.", "substrate": {"about": "Its own lines are of a hole in a supercell of 64 atoms of the bulk crystal, at the slab's calculated lattice. The scales' crystals have lattices of their own, so even a pure metal's line can differ a little from the one that sets its scale.", "binding_energy_eV": {"W 4f7/2": {"r²SCAN": 31.39, "RPBE": 31.39, "PBEsol": 31.39}}, "clean_face's_work_function_eV": {"r²SCAN": 4.92, "RPBE": 4.68, "PBEsol": 4.92}, "work_function_with_the_species_in_r²SCAN_eV": 3.81}, "lines": [{"line": "S 2p3/2", "atom": "S1", "which_is": "S in C6H13S, bonded to C, and to 3 W of the surface", "atoms_like_it_with_itself": 1, "bond_lengths_ang": {"C": [1.85], "surface W": [2.41, 2.44, 2.45]}, "height_over_the_clean_face's_outermost_heavy_atom_ang": 1.8, "binding_energy_eV": {"r²SCAN": 162.92, "RPBE": 162.95, "PBEsol": 163.02}, "in_r²SCAN": {"bader_charge_without_and_with_the_hole_e": [-0.71, -0.6], "species'_gain_of_bader_electrons_with_the_hole": 0.8, "correction_for_the_hole's_images_already_included_eV": 0.0}}, {"line": "C 1s", "atom": "C2", "which_is": "C in C6H13S, bonded to 2 H, C and S", "atoms_like_it_with_itself": 1, "bond_lengths_ang": {"H": [1.09, 1.09], "C": [1.52], "S": [1.85]}, "height_over_the_clean_face's_outermost_heavy_atom_ang": 3.6, "binding_energy_eV": {"r²SCAN": 284.87, "RPBE": 284.86, "PBEsol": 284.92}, "in_r²SCAN": {"bader_charge_without_and_with_the_hole_e": [-0.07, -1.07], "species'_gain_of_bader_electrons_with_the_hole": 0.75, "correction_for_the_hole's_images_already_included_eV": -0.04}}, {"line": "C 1s", "atom": "C3", "which_is": "C in C6H13S, bonded to 2 H and 2 C", "atoms_like_it_with_itself": 3, "bond_lengths_ang": {"H": [1.1, 1.11], "C": [1.52, 1.52]}, "height_over_the_clean_face's_outermost_heavy_atom_ang": 3.5, "binding_energy_eV": {"r²SCAN": 284.53, "RPBE": 284.53, "PBEsol": 284.5}, "in_r²SCAN": {"bader_charge_without_and_with_the_hole_e": [0.04, -1.07], "species'_gain_of_bader_electrons_with_the_hole": 0.39, "range_of_the_like_atoms'_initial-state_shifts_from_this_one_eV": [-0.1, 0.05], "correction_for_the_hole's_images_already_included_eV": -0.08}}, {"line": "C 1s", "atom": "C4", "which_is": "C in C6H13S, bonded to 2 H and 2 C", "atoms_like_it_with_itself": 1, "bond_lengths_ang": {"H": [1.1, 1.1], "C": [1.52, 1.53]}, "height_over_the_clean_face's_outermost_heavy_atom_ang": 4.0, "binding_energy_eV": {"r²SCAN": 285.17, "RPBE": 285.19, "PBEsol": 285.18}, "in_r²SCAN": {"bader_charge_without_and_with_the_hole_e": [0.04, -1.06], "species'_gain_of_bader_electrons_with_the_hole": 0.5, "correction_for_the_hole's_images_already_included_eV": -0.11}}, {"line": "C 1s", "atom": "C5", "which_is": "C in C6H13S, bonded to 3 H and C", "atoms_like_it_with_itself": 1, "bond_lengths_ang": {"H": [1.09, 1.09, 1.09], "C": [1.52]}, "height_over_the_clean_face's_outermost_heavy_atom_ang": 3.8, "binding_energy_eV": {"r²SCAN": 284.62, "RPBE": 284.66, "PBEsol": 284.56}, "in_r²SCAN": {"bader_charge_without_and_with_the_hole_e": [-0.04, -1.13], "species'_gain_of_bader_electrons_with_the_hole": 0.34, "correction_for_the_hole's_images_already_included_eV": -0.11}}, {"line": "W 4f7/2", "atom": "W6", "which_is": "surface W bonded to H and 10 W, and to S of the species", "atoms_like_it_with_itself": 1, "bond_lengths_ang": {"H": [2.03], "W": "2.70 to 3.19", "species S": [2.44]}, "height_over_the_clean_face's_outermost_heavy_atom_ang": 0.1, "binding_energy_eV": {"r²SCAN": 31.32, "RPBE": 31.31, "PBEsol": 31.31}, "shifts": [{"from": "the substrate's own line", "eV": {"r²SCAN": -0.08, "RPBE": -0.08, "PBEsol": -0.08}, "initial-state_part_in_r²SCAN_eV": 0.08, "final-state_part_in_r²SCAN_eV": -0.16}], "in_r²SCAN": {"bader_charge_without_and_with_the_hole_e": [0.31, -0.26], "correction_for_the_hole's_images_already_included_eV": 0.0}}, {"line": "W 4f7/2", "atom": "W7", "which_is": "surface W bonded to H and 10 W", "atoms_like_it_with_itself": 2, "bond_lengths_ang": {"H": [1.9], "W": "2.69 to 3.16"}, "height_over_the_clean_face's_outermost_heavy_atom_ang": 0.0, "binding_energy_eV": {"r²SCAN": 31.2, "RPBE": 31.2, "PBEsol": 31.2}, "shifts": [{"from": "the substrate's own line", "eV": {"r²SCAN": -0.2, "RPBE": -0.19, "PBEsol": -0.19}, "initial-state_part_in_r²SCAN_eV": -0.06, "final-state_part_in_r²SCAN_eV": -0.14}], "in_r²SCAN": {"bader_charge_without_and_with_the_hole_e": [0.12, -0.47], "range_of_the_like_atoms'_initial-state_shifts_from_this_one_eV": [0.0, 0.07], "correction_for_the_hole's_images_already_included_eV": 0.0}}, {"line": "W 4f7/2", "atom": "W8", "which_is": "surface W bonded to 10 W, and to S of the species", "atoms_like_it_with_itself": 2, "bond_lengths_ang": {"W": "2.69 to 3.22", "species S": [2.41]}, "height_over_the_clean_face's_outermost_heavy_atom_ang": 0.0, "binding_energy_eV": {"r²SCAN": 31.16, "RPBE": 31.17, "PBEsol": 31.18}, "shifts": [{"from": "the substrate's own line", "eV": {"r²SCAN": -0.23, "RPBE": -0.22, "PBEsol": -0.21}, "initial-state_part_in_r²SCAN_eV": -0.08, "final-state_part_in_r²SCAN_eV": -0.15}], "in_r²SCAN": {"bader_charge_without_and_with_the_hole_e": [0.14, -0.43], "range_of_the_like_atoms'_initial-state_shifts_from_this_one_eV": [0.0, 0.06], "correction_for_the_hole's_images_already_included_eV": 0.0}}], "agreement_of_the_functionals": {"shifts_whose_sign_they_agree_on": 2, "shifts_whose_sign_they_disagree_on": 0, "other_shifts_within_0.1_eV_of_zero_in_one_or_more": 1, "their_mean_span": "0.01 eV, or 6% of the shifts' mean size"}, "clean_face's_top_atoms'_binding_energies_in_r²SCAN_eV": ["W bonded to 10 W, 0.0 Å deep: 31.16", "W bonded to 14 W, 2.2 Å deep: 31.40"], "structure": {"about": "In Å, with z along the outward normal. The atoms with lines are numbered, and the rest of the species and the slab's nearest atoms follow.", "cell_ang": [[10.951, 0.0, 0.0], [-3.65, 10.325, 0.0], [0.0, 0.0, 22.0]], "atoms": ["S1 0.00 0.00 0.00", "C2 0.28 -0.06 1.83", "C3 2.15 4.06 1.74", "C4 1.73 0.19 2.21", "C5 1.33 5.30 2.05", "W6 1.44 -1.04 -1.68", "W7 -1.33 6.71 -1.74", "W8 0.48 1.58 -1.75", "C 1.47 2.76 2.13", "C 2.31 1.54 1.81", "H 1.83 6.21 1.69", "H 1.16 5.40 3.12", "H 0.35 5.25 1.56", "H 3.14 4.13 2.21", "H 2.36 4.02 0.65", "H 1.23 2.78 3.21", "H 0.51 2.71 1.60", "H 3.30 1.64 2.27", "H 2.50 1.54 0.72", "H 1.77 0.09 3.31", "H 2.35 -0.61 1.80", "H -0.06 -1.05 2.12", "H -0.41 0.69 2.24", "H -2.59 7.59 -0.63", "W 2.31 4.13 -1.76", "W -1.40 -1.03 -1.72", "W 3.23 1.54 -1.77", "W -0.42 0.26 -3.92", "W -2.25 5.43 -3.93", "W -0.43 8.01 -3.92", "W 4.14 -1.03 -1.76", "W 1.41 2.87 -3.95", "W -0.43 4.14 -1.77", "W 1.39 6.72 -1.76", "W 0.48 -2.32 -3.91", "W 2.31 0.27 -3.92", "W -4.09 6.71 -1.75", "W -2.29 1.59 -1.73", "W -1.33 2.84 -3.92", "W 0.49 5.43 -3.92", "W -3.15 4.13 -1.76"]}, "run_times": ["the ground state of a slab in VASP, in PBEsol and then RPBE and then r²SCAN (85 atoms): 4,600 s on 16 vCPUs (AMD EPYC).", "a core hole of a slab in VASP, in PBEsol and then RPBE and then r²SCAN, 8 runs (85 atoms): 3,217 to 8,353 s each on 16 vCPUs (AMD EPYC, Intel Xeon)."]}